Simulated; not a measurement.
{"formula": "K3NaCo2Cl8", "space_group": "P-3m1", "property": "relaxed structure and formation energy", "method": {"name": "r²SCAN+U+rVV10 (U = 2.3 eV on Co)", "program": "dft", "known_error": "On oxides and halides with a U in our tests, it missed measured formation enthalpies by 0.03 eV per atom and volumes by 2% on average. Its competing phases and elements may have used any of our builds. Put on one zero, their energies agreed within 0.13 meV per atom in nine of ten, but about one magnetic run in fifty ended in another state."}, "notes": ["A learned potential took the relaxation's first steps, and DFT finished it. No distortion of lower symmetry was looked for, except any that an order of spins or orbitals brings, so the crystal may be unstable against one.", "The hull is built from a list of measured and predicted phases of these elements, in the same method. Most of those were relaxed by a learned potential and then loosely by DFT, which in a few left the potential's cell as it was.", "The energies of the metals with a U, and of O₂, F₂ and Cl₂, each have a shift that is fitted to measured formation enthalpies.", "A label such as K1 counts that element's sites, in the structure's order.", "The formation energy is relative to bcc K, bcc Na, Co's fitted energy and Cl₂'s fitted energy.", "Our list of phases has no other structure of this formula, so none was compared.", "Its gap is called direct or indirect in the zone of the magnetic cell, which is twice as large as the crystal's primitive cell and folds its bands.", "In our tests on five chlorides and bromides, the gap in r²SCAN with a U was up to 1.5 eV too narrow.", "r²SCAN+U+rVV10 can choose the wrong magnetic order, or give one to a crystal that really has none."], "caution": "Some of these results are doubtful; see the notes after them.", "structure": {"cell": {"a": 7.102, "c": 8.792}, "sites": [["K", "1a", 0, 0, 0], ["K", "2d", "1/3", "2/3", 0.3912], ["Na", "1b", 0, 0, 0.5], ["Co", "2d", "1/3", "2/3", 0.8045], ["Cl", "2d", "1/3", "2/3", 0.0565], ["Cl", "6i", 0.1666, 0.8334, 0.6933]], "relaxed_in": "r²SCAN+U+rVV10 (U = 2.3 eV on Co)", "before_relaxation": {"source": "a calculated one from the Alexandria database", "space_group": "P-3m1", "cell": {"a": 7.302, "c": 8.938}, "sites": [["K", "1a", 0, 0, 0], ["K", "2d", "1/3", "2/3", 0.3779], ["Na", "1b", 0, 0, 0.5], ["Co", "2d", "1/3", "2/3", 0.7947], ["Cl", "2d", "1/3", "2/3", 0.041], ["Cl", "6i", 0.1695, 0.8305, 0.6919]]}}, "values": {"formation_energy_eV_per_atom": -1.676, "energy_above_hull_meV_per_atom": 53, "band_gap_eV": 3.5, "gap_is_direct": false, "least_direct_gap_eV": 3.56, "density_g_per_cm3": 2.34, "volume_Å3_per_atom": 27.43, "magnetic_order": "antiferromagnetic", "kind_of_order_is_decided_in_this_method": true, "net_moment_μB_per_formula_unit": 0.0, "dimensions_of_bonding": 3, "is_polar": false, "nearest_neighbours_Å": {"Co–Cl": 2.22, "Na–Cl": 2.66, "K–Cl": 2.94}, "neighbours": {"K1": "6 Cl at 3.39 Å", "K2": "10 Cl (1 at 2.94, 3 at 3.36 and 6 at 3.63 Å) and 1 Co at 3.63 Å", "Na": "6 Cl at 2.66 Å [NaCl₆ octahedron, angles 84 to 96°]", "Co": "4 Cl (1 at 2.22 and 3 at 2.27 Å) [CoCl₄ tetrahedron, angles 103 to 115°]", "Cl1": "1 Co at 2.22 Å and 1 K at 2.94 Å", "Cl2": "1 Co at 2.27 Å, 1 Na at 2.66 Å and 4 K (1 at 3.36, 1 at 3.39 and 2 at 3.63 Å)"}, "lowest_mixture_of_other_formulas": [{"formula": "KCoCl3", "space_group": "Pnma", "share_of_atoms": 0.714, "formation_energy_eV_per_atom": -1.556, "structure_is_by_analogy": true}, {"formula": "KCl", "space_group": "Fm-3m", "share_of_atoms": 0.143, "formation_energy_eV_per_atom": -2.232, "structure_is_from": "the Materials Project"}, {"formula": "NaCl", "space_group": "Fm-3m", "share_of_atoms": 0.143, "formation_energy_eV_per_atom": -2.091, "structure_is_from": "the Materials Project"}], "energy_above_that_mixture_meV_per_atom": 53}, "notes_on_the_results": {"notes": ["Through its 6 Cl, Na shares corners with 6 Co. Through its 4 Cl, Co shares corners with 3 Na. That count leaves out K.", "Occupations of the d shells' natural orbitals, out of 1 for each spin, with U = 2.3 eV on Co: Co, majority 1.00 × 4, 0.99 and minority 0.99 × 2, 0.11 × 3.", "The electrons with a U may settle in several states, and this is the lowest that a search found in this cell."]}, "run_times": {"relaxation_and_ground_state": ["The learned potential PET-OMat, first guess at the structure, which DFT may not use (14 atoms): 12 s on 4 vCPUs (AMD EPYC).", "r²SCAN+U+rVV10 single point, 10 runs: from 8 s (14 atoms, 18 k-points, light settings) to 19 s (14 atoms, 48 k-points, spin-polarised, light settings) on 4 vCPUs (Intel Xeon), summing to 2.4 min.", "r²SCAN+U+rVV10 single point, 9 runs (spin-polarised): from 11 s (28 atoms, 8 k-points, light settings) to 28 s (28 atoms, 72 k-points) on 16 vCPUs (Intel Xeon), summing to 2.4 min.", "r²SCAN+U+rVV10 search for the lowest filling of the orbitals, 2 runs (spin-polarised, light settings): 30 s (28 atoms, 4 k-points) and 95 s (14 atoms, 9 k-points) on 4 vCPUs (Intel Xeon).", "r²SCAN+U+rVV10 relaxation (14 atoms, 36 k-points, spin-polarised, 6 steps): 9 s on 16 vCPUs (AMD EPYC).", "r²SCAN+U+rVV10 single point with band energies, 2 runs (28 atoms, 72 k-points, spin-polarised): 2.1 min (bands at 59 k-points) and 4.5 min (bands at 63 k-points) on 16 vCPUs (Intel Xeon).", "Together these used 2.8 vCPU-hours."]}}